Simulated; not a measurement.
{"formula": "Mg2Rh5GeB2", "space_group": "P4/mbm", "property": "surface energy and work function", "of": {"face": "(1 0 0)", "terminations": ["B, with Rh at 0.49 Å beneath it as cut", "Mg, with Rh at 0.36 Å beneath it as cut"]}, "method": {"name": "r²SCAN on a slab", "program": "dft", "known_error": "In our r²SCAN tests, work functions were 0.2 eV too low on average and up to 0.7 (37 faces of 16 crystals), and five elements' mean surface energies within 21% of measurement; compounds' are untested."}, "notes": ["The surface stress is rough: in our test on one face of a metal, it went from 0.8 to 1.9 N/m with the mesh and the thickness.", "The cut breaks 22.1 Mg–Rh (2.72 to 2.92 Å), 14.7 Rh–Rh (2.76 to 2.97 Å), 11.1 Mg–B (2.65 to 2.83 Å), 7.4 Rh–B (2.15 Å) and 7.4 Rh–Ge (2.56 Å) bonds per nm², for the two new faces together.", "The slab's two sides differ, so its energy and stress are their means, and any pair of numbers is in the order of the terminations.", "The slab is bare and stoichiometric. A learned potential (PET-OMat) chose its cut and starting positions, from which r²SCAN relaxed it, with its middle held. A reconstruction may have been missed, and no other thickness was tried."], "structure": {"cell": {"a": 9.331, "c": 2.909}, "sites": [["Mg", "4g", 0.1746, 0.6746, 0], ["Rh", "2c", 0, 0.5, 0.5], ["Rh", "8j", 0.0726, 0.2131, 0.5], ["Ge", "2a", 0, 0, 0], ["B", "4g", 0.375, 0.875, 0]], "relaxed_in": "r²SCAN", "starting_structure": "a measured one from the Crystallography Open Database", "slab": {"atoms": 40, "thickness_A": 18.7, "surface_cell": {"a": 2.91, "b": 9.33, "gamma": 90.0}}}, "values": {"mean_surface_energy_J_per_m2": 2.04, "work_function_eV": [5.07, 4.2], "mean_tensile_surface_stress_averaged_over_directions_N_per_m": 1.4, "outer_atoms_move_out_from_slab_middle_A": [{"B": -0.43}, {"Mg": -0.18}]}, "ground_state": {"method": "r²SCAN", "program": "dft", "energy_above_hull_meV_per_atom": 0, "magnetic_order": "none"}, "notes_on_the_results": {"notes": ["Another cut of this face gives 2.06 J/m²."]}, "run_times": {"this_property": ["The learned potential PET-OMat, first guess at the structure, which DFT may not use (20 atoms): 11 s on 4 vCPUs (AMD EPYC).", "The learned potential PET-OMat, screening and relaxations of candidate slabs, 3 runs (at most 112 atoms): from 40 s (1 face) to 3.2 min (9 faces) on 16 vCPUs (AMD EPYC), summing to 5.2 min.", "r²SCAN relaxation in a fixed cell, 6 runs (cell with vacuum): from 54 s (40 atoms, 39 k-points, 5 steps) to 2.8 min (60 atoms, 26 k-points, 5 steps) on 16 vCPUs (AMD EPYC), summing to 11 min.", "r²SCAN single point, 10 runs: from 22 s (20 atoms, 950 k-points) to 2.1 min (80 atoms, 50 k-points, cell with vacuum) on 16 vCPUs (AMD EPYC), summing to 12 min.", "Together these used 7.7 vCPU-hours.", "These runs were for 6 cuts of its faces together."]}}